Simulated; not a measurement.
{"formula": "Fe2PtAu", "space_group": "P4/mmm", "property": "orbital make-up of the electronic states", "method": {"name": "r²SCAN, with Löwdin's projections of the states", "program": "our DFT code", "known_error": "In our tests on 61 crystals, our DFT code and VASP agreed within 0.05 eV on a centre and 1 point on a share nine times in ten, but another choice of orbitals often changes a share by 10 to 60% of itself, and typically moves a centre by 0.1 eV, or by 0.3 for an early metal's d and 0.7 for a metal's p."}, "notes": ["Our DFT code projects the states on free atoms' orbitals, made orthogonal by Löwdin's method, and our own script averages over energy, so counts and shares are approximate.", "A shell's centre is the mean energy of the middle 80% of its filled states, over all its element's atoms, and its marks are the means around their 10% and 90% points. Its count includes its share of the bonds, so a formally empty shell has one too.", "Energies are from the Fermi level, and states are counted down to −12 eV. A shell may have gaps between its marks, so its centre is a mean and needn't be a level. Weight in a distant band can pull a mark far out, and the centre too.", "Densities of states are of both spins, and are converged to about 5%, except beside narrow peaks and in dips. Those at the Fermi level are averaged over about 0.1 eV, so beside a steep edge they take in its tail.", "The rest of the states lies in shells that aren't named, such as most elements' outer s, or in no orbital, as between the atoms. Most metals' empty p shells aren't projected on, so their neighbours' counts and shares take in part of that weight.", "These states are calculated without spin–orbit coupling, which would split Au 5d and Pt 5d.", "The remaining notes are on the crystal's structure and ground state.", "r²SCAN puts the magnetic metals Cr, Fe and Co too low in energy beside many of their compounds, so one that has been made can seem unstable, most of all where that element is among its competing phases.", "r²SCAN can give a metal moments that are too large, or that the real one lacks, and can choose the wrong order."], "values": {"filled_shells": {"Fe 3d": {"electrons_per_atom": 6.6, "centre_eV": -3.12, "lower_mark_eV": -5.4, "upper_mark_eV": -0.7}, "Pt 5d": {"electrons_per_atom": 9.0, "centre_eV": -3.85, "lower_mark_eV": -6.1, "upper_mark_eV": -1.5}, "Au 5d": {"electrons_per_atom": 9.7, "centre_eV": -5.23, "lower_mark_eV": -7.0, "upper_mark_eV": -2.9}}, "states_at_the_fermi_level_per_eV_per_atom": 0.65, "mean_states_per_eV_per_atom_in_ranges_from_the_fermi_level": {"−1.5 to 0 eV": 0.77, "−0.3 to 0 eV": 0.74, "0 to 0.3 eV": 0.48, "0 to 1.5 eV": 0.81}, "shares_at_the_fermi_level_percent": {"Fe 3d": 63, "Pt 5d": 9, "Au 5d": 7, "the rest": 22}, "states_at_the_fermi_level_per_eV_per_atom_of_its_element": {"Fe 3d": 0.82, "Pt 5d": 0.23, "Au 5d": 0.17}}, "structure": {"cell": {"a": 2.746, "c": 7.666}, "sites": [["Fe", "2g", 0, 0, 0.2399], ["Pt", "1c", 0.5, 0.5, 0], ["Au", "1d", 0.5, 0.5, 0.5]], "relaxed_in": "r²SCAN", "starting_structure": "a calculated one from the Alexandria database"}, "ground_state": {"method": "r²SCAN", "program": "our DFT code", "energy_above_hull_meV_per_atom": 69, "magnetic_order": "ferromagnetic"}, "notes_on_the_results": {"notes": ["Within 1.5 eV of the Fermi level the density of states, per eV and atom and averaged over about 0.1 eV, is highest (1.38) at +1.25 eV. Within 1.5 eV of the Fermi level it is lowest (0.39) at +0.30 eV."]}, "run_times": {"this_property": ["Our DFT code, r²SCAN single point with density of states (4 atoms, 845 k-points, 5,184-point k-mesh for the density of states, spin-polarised): 70 s on 4 vCPUs (Intel Xeon)."]}}